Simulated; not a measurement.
{"conductor": "RhAl (CsCl type)", "boundary": "Σ3 (112)[1-10] symmetric tilt boundary", "disorientation_deg": 60, "series": ["The resistance of grain boundaries in RhAl (CsCl type): symmetric tilt about [1-10]", "The resistance of grain boundaries in RhAl (CsCl type): symmetric tilt about [-111]", "The resistance of grain boundaries in RhAl (CsCl type): the misorientation of the (111) twin, on other planes through [1-10]", "The resistance of the Σ3 (112)[1-10] symmetric tilt boundary in cubic conductors"], "method": "Landauer transmission at zero bias between two semi-infinite perfect crystals, from plane-wave PAW DFT in our DFT code, in r²SCAN, PBEsol and LAK (the meta-GGA of Lebeda, Aschebrock and Kümmel), all on one structure. The junction's potential comes from a slab of 82 atoms, with about 15 Å or more of each crystal, k-points that span 38 Å or more, a Gaussian smearing of 0.1 eV and no search for lower electronic states. The program then solved that slab again with Fermi–Dirac occupations at 300 K, on k-points that it chose for an error of 1% in the resistance (171 inequivalent ones in r²SCAN, where the table of runs counts the first run's). Each crystal's potential comes from a bulk run of its own. The plane waves fade out smoothly around 450 eV in r²SCAN, 360 eV in PBEsol and 570 eV in LAK. The conductance per area, G, is averaged over the electrons' energies at 300 K, with the atoms at rest, and is summed over 1,220 inequivalent k-points in r²SCAN, which the program refined. With G₁ and G₂ the perfect crystals' ballistic conductances, the specific resistance is 1/G − (1/G₁ + 1/G₂)/2, a formula that takes the arriving electrons' directions to be randomised. 1 fΩ m² is 10⁻¹⁵ Ω m².", "structure_found_by": "The clean boundary is flat, ordered and at 0 K. 1,212 trials on interatomic potentials, ranked by the learned potential PET-MAD, proposed its forms, at the crystal's own composition. r²SCAN relaxed the best in a periodic bicrystal, whose boundaries are about 15 Å apart, and this is the lowest that ended soundly, or the simplest that ties with it. It was then set between two perfect crystals at r²SCAN's lattice, which were held at the offset of that bicrystal's grains, and r²SCAN relaxed the 21 Å between them again, in a slab with about 7 Å or more of each.", "tests": "On 15 ordered grain boundaries in 11 conductors, 25 Å of each crystal in the slab changed the resistance by at most 0.5%. Relaxing a region about 10 Å thicker around each of those boundaries changed its resistance by at most 2%. As a second code, SIESTA with TBtrans repeated 200 of our smaller ordered boundaries in PBEsol, on the same structures and by the same formula. Of those, 95 had a guest, and 183 were drawn at random. It gave no result on 2 more. Our DFT code's whole resistance differed from SIESTA's by a median 1.3%, and by at most 20%.", "lab_check": "We found no usable measurement of the resistance of a boundary or fault in such a compound. On elemental metals' clean boundaries this method missed its lab check, as in earlier studies, since real polycrystals resisted up to several times as much.", "results": {"r²SCAN": {"specific_resistance_fOhm_m2": 1.87, "conductance_per_fOhm_m2": 0.2377, "perfect_crystal's_ballistic_conductance_per_fOhm_m2": 0.427, "percent_of_channels_reflected": 44.4, "program's_estimate_of_the_k_sum's_error_in_the_conductance_percent": 0.5}, "PBEsol": {"specific_resistance_fOhm_m2": 1.86, "conductance_per_fOhm_m2": 0.241, "perfect_crystal's_ballistic_conductance_per_fOhm_m2": 0.436, "percent_of_channels_reflected": 44.7, "program's_estimate_of_the_k_sum's_error_in_the_conductance_percent": 0.6}, "LAK": {"specific_resistance_fOhm_m2": 1.91, "conductance_per_fOhm_m2": 0.2306, "perfect_crystal's_ballistic_conductance_per_fOhm_m2": 0.413, "percent_of_channels_reflected": 44.1, "program's_estimate_of_the_k_sum's_error_in_the_conductance_percent": 0.5}}, "range_across_methods_as_percent_of_their_mean": 3.1, "resistivity_that_one_such_boundary_across_a_line_every_10_nm_would_add_uOhm_cm": {"r²SCAN": 18.7, "PBEsol": 18.6, "LAK": 19.1}, "copper_calculated_likewise": {"boundary": "Σ5 (210)[001] symmetric tilt boundary", "specific_resistance_fOhm_m2": {"r²SCAN": 0.142, "PBEsol": 0.14, "LAK": 0.146}, "this_boundary's_over_that": {"r²SCAN": 13, "PBEsol": 13, "LAK": 13}}, "the_boundary": {"about": "In r²SCAN, for the clean boundary in the periodic bicrystal. A bond joins unlike atoms within 3.22 Å. An atom is disturbed if its neighbours lie, as a root mean square, over a tenth of the shortest bond from their places in either grain.", "lattice_constants_A": [2.979, 2.979, 2.979], "energy_J_m2": 0.646, "excess_volume_A3_per_A2": 0.18, "repeat's_area_A2": 21.7, "the_boundary's_plane_is": "a mirror", "disturbed_atoms_per_nm2": 27.6, "net_bonds_missing_per_nm2": 9.2, "shortest_distances_A": {"bicrystal": {"Al–Al": 2.68, "Al–Rh": 2.5, "Rh–Rh": 2.75}, "bulk": {"Al–Al": 2.98, "Al–Rh": 2.58, "Rh–Rh": 2.98}}}, "its_electrons": {"method": "r²SCAN", "percent_reflected_at_0.15_eV_below_the_Fermi_level_at_it_and_0.15_eV_above": [47, 44, 44], "least_and_most_Bader_charge_e": {"between_the_crystals": {"Al": [2.0, 2.15], "Rh": [-2.35, -1.98]}, "in_the_lower_crystal": {"Al": 2.15, "Rh": -2.14}}}, "structure": {"repeat_in_the_plane_A": [[4.2123, 0.0, 0.0], [0.0, 5.159, 0.0]], "lower_crystal": {"fills_the_heights_below_A": 4.347, "vectors_A": [[4.2123, 0.0, 0.0], [0.0, 5.159, 0.0], [-2.1061, 1.7197, 1.216]], "atoms_A": [["Rh", 2.106, -0.86, 4.955], ["Al", 2.106, 0.0, 7.387]]}, "atoms_between_A": [["Al", 2.106, 1.716, 4.952], ["Rh", 2.106, 4.295, 4.954], ["Al", 0.0, 3.432, 6.17], ["Rh", 0.0, 0.853, 6.168], ["Al", 2.106, -0.008, 7.39], ["Rh", 2.106, 2.571, 7.385], ["Rh", 0.0, 4.293, 8.593], ["Al", 0.0, 1.706, 8.599], ["Rh", 2.106, 0.843, 9.816], ["Al", 2.106, 3.428, 9.829], ["Rh", 0.0, 2.564, 10.996], ["Al", 0.0, 5.138, 11.046], ["Rh", 2.106, 4.262, 12.262], ["Al", 2.106, 1.695, 12.291], ["Rh", 0.0, 0.827, 13.401], ["Al", 0.0, 3.386, 13.433], ["Al", 2.106, 5.108, 14.773], ["Rh", 2.106, 2.521, 14.773], ["Al", 0.0, 3.386, 16.114], ["Rh", 0.0, 0.827, 16.146], ["Al", 2.106, 1.695, 17.256], ["Rh", 2.106, 4.262, 17.284], ["Al", 0.0, 5.138, 18.501], ["Rh", 0.0, 2.564, 18.551], ["Al", 2.106, 3.428, 19.718], ["Rh", 2.106, 0.843, 19.731], ["Al", 0.0, 1.706, 20.948], ["Rh", 0.0, 4.293, 20.954], ["Al", 2.106, -0.008, 22.157], ["Rh", 2.106, 2.571, 22.162], ["Al", 0.0, 3.432, 23.377], ["Rh", 0.0, 0.853, 23.379], ["Al", 2.106, 1.716, 24.595], ["Rh", 2.106, 4.295, 24.593]], "upper_crystal": {"fills_the_heights_above_A": 25.2, "vectors_A": [[-4.2123, 0.0, 0.0], [0.0, -5.159, 0.0], [2.1061, -1.7197, 1.216]], "atoms_A": [["Rh", 2.106, 0.86, 19.728], ["Al", 2.106, 0.0, 22.16]]}}, "run_times": ["r²SCAN relaxation between two leads, in our DFT code (58 atoms): 9 s on one H200.", "r²SCAN transmission in our DFT code (82 atoms): 106 s on one H200.", "PBEsol transmission in our DFT code (82 atoms): 83 s on one H200.", "LAK transmission in our DFT code (82 atoms): 162 s on one H200."]}